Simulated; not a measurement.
{"formula": "Pu", "space_group": "P6_3/mmc", "property": "plasma frequency and Fermi velocity", "method": {"name": "r²SCAN", "program": "The DFT code and BoltzTraP2 26.3.1", "known_error": "In our tests on 28 metals, its plasma frequencies missed the measured ones by 13% in the median and were mostly too high, most of all in the magnets Fe and FeSn, at 1.7 and 2.6 times the measured."}, "notes": ["BoltzTraP2 interpolated the bands from 3084 irreducible k-points. The sums over the Fermi surface are at 300 K, without spin–orbit coupling, averaged over magnetic domains. The plasma frequency is Drude's, unscreened. All electrons are taken to have one mean free path λ, which isn't calculated. Correlations that make electrons heavier are left out.", "In reality an actinide's 5f bands are much changed by spin–orbit coupling and by correlation, which are left out, so these figures are only a rough guide wherever those bands reach the Fermi level.", "These are the figures of the magnetic order that is given, and can change much with that order.", "The remaining notes are on the crystal's structure and ground state.", "A partly filled 5f shell has several states in r²SCAN, and a calculation can end in one that is up to 0.1 eV per atom above the lowest, with another gap and another ranking of the magnetic orders. In our tests, r²SCAN's volumes for metals with moments on plutonium ran from 6% too small to 10% too large.", "The ground state's moments on plutonium are the spins alone, without the orbital moments that spin–orbit coupling brings. The real moments on plutonium, and their order, may be quite different, and in many such metals they vanish.", "DFT can miss strong correlation in the 5f bands of plutonium, so the real states at the Fermi level may be quite different.", "r²SCAN can give a metal moments that are too large, or that the real one lacks, and can choose the wrong order."], "caution": "The crystal's structure or ground state is in some doubt; see the notes after the results.", "structure": {"cell": {"a": 6.605, "c": 5.373}, "sites": [["Pu", "2c", "1/3", "2/3", 0.25], ["Pu", "6h", 0.831, 0.662, 0.25]], "relaxed_in": "r²SCAN", "starting_structure": "a calculated one from the Materials Project"}, "values": {"plasma_frequency_eV": 2.16, "rms_fermi_velocity_1e5_m_per_s": 1.44, "resistivity_times_mean_free_path_1e-16_ohm_m2": 17.5, "lowest_plasma_frequency_eV": 1.92, "highest_plasma_frequency_eV": 2.58, "resistivity_times_mean_free_path_along_best_axis_1e-16_ohm_m2": 13.4, "resistivity_times_mean_free_path_along_worst_axis_1e-16_ohm_m2": 20.6}, "ground_state": {"method": "r²SCAN", "program": "dft", "energy_above_hull_meV_per_atom": 55, "magnetic_order": "antiferromagnetic"}, "notes_on_the_results": {"notes": ["The plasma frequency is 1.92 eV in the ab plane and 2.58 along c, with a root mean square of 2.16. On their own k-mesh, these sums have 2.20 states per eV and atom at the Fermi level.", "The resistivity times λ is 20.6 × 10⁻¹⁶ Ω m² in the ab plane and 13.4 along c, with a harmonic mean of 17.5.", "The remaining notes are on the crystal's structure and ground state.", "The crystal's relaxation moved far from the starting structure.", "The crystal's relaxation began in space group P6_3/m with 8 atoms in the primitive cell, and ended within 0.03 Å of the higher symmetry of space group P6_3/mmc.", "The crystal lies 55 meV per atom above another structure of this formula, one from the Materials Project in space group C2/m.", "In its magnetic order, a distortion strains the crystal by up to 0.5% and shifts atoms by up to 0.10 Å, which is averaged out in the structure that is given."]}, "run_times": {"this_property": ["r²SCAN single point with band energies, 16 runs (8 atoms, 504 k-points, spin-polarised): from 1.8 min (bands at 72 k-points) to 3.4 min (bands at 514 k-points) on 16 vCPUs (AMD EPYC), summing to 41 min.", "BoltzTraP2, band interpolation and Boltzmann transport, 5 runs (8 atoms, 26 bands): from 7 s (72 irreducible k-points) to 66 s (3,084 irreducible k-points) on 4 vCPUs (AMD EPYC), summing to 1.8 min.", "Together these used 11 vCPU-hours."]}}